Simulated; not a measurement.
{"formula": "Y8C3O", "space_group": "R-3m", "property": "one free layer's structure and bands, and the energy to peel it off the crystal", "method": {"name": "r²SCAN+rVV10", "program": "dft", "known_error": "Layers with moments or a Hubbard U are all but untested against measurement, and in our tests of r²SCAN+rVV10 on others its exfoliation energies lay within the wide scatter of measurements for three crystals and 35% under the one measurement for a fourth, and of gapless layers only graphene has been compared, whose work function it put 0.3 eV too low."}, "notes": ["The layer's values leave out spin–orbit coupling.", "r²SCAN can give a metal moments that the real one lacks, so the layer's may be false, and so may the bands that it has with them.", "The layer was relaxed with about 14 Å of vacuum between its images, keeping its symmetry, and wasn't tested for distortions or unstable vibrations. Its cell is converged to about 0.3% by its stress, with any steps made between relaxations in fixed cells.", "The space group and the ground state are the bulk crystal's, as are the sizes of the errors in the later notes, though their warnings about the method hold for the layer too."], "caution": "Some of these results are doubtful; see the notes after them.", "structure": {"free_layer": {"layer_group_in_its_standard_setting": "p-3m1", "cell": {"a": 7.056, "b": 7.056, "gamma": 120.0}, "columns": ["element", "x", "y", "height_Å"], "atoms": [["Y", 0.3333, 0.6667, -1.389], ["Y", 0.3355, 0.1678, -1.341], ["Y", 0.8322, 0.1678, -1.341], ["Y", 0.8322, 0.6645, -1.341], ["Y", 0.1678, 0.3355, 1.341], ["Y", 0.1678, 0.8322, 1.341], ["Y", 0.6645, 0.8322, 1.341], ["Y", 0.6667, 0.3333, 1.389], ["C", 0.0, 0.5, 0.0], ["C", 0.5, 0.0, 0.0], ["C", 0.5, 0.5, 0.0], ["O", 0.0, 0.0, 0.0]], "relaxed_in": "r²SCAN+rVV10"}, "bulk_crystal": {"cell": {"a": 7.144, "c": 17.939}, "sites": [["Y", "6c", 0, 0, 0.2438], ["Y", "18h", 0.1653, 0.8347, 0.0913], ["C", "9d", 0.5, 0, 0.5], ["O", "3b", 0, 0, 0.5]], "relaxed_in": "r²SCAN+rVV10", "starting_structure": "a calculated one from the Alexandria database"}}, "values": {"exfoliation_energy_meV_per_Å2": 121.5, "exfoliation_energy_meV_per_atom": 447, "layer_band_gap_eV": 0.0, "layer_states_at_fermi_level_per_eV_per_atom": 0.72, "layer_work_function_eV": 3.71, "layer_magnetic_order": "ferromagnetic", "layer_net_moment_μB_per_formula_unit": 1.74, "layer_thickness_between_outermost_nuclei_Å": 2.78, "layer_strain_when_freed_percent": -1.2, "layer_spacing_in_the_crystal_Å": 5.98, "shortest_contact_between_layers_Å": 3.85}, "ground_state": {"method": "r²SCAN+rVV10", "program": "dft", "energy_above_hull_meV_per_atom": 29, "magnetic_order": "none"}, "notes_on_the_results": {"notes": ["Unlike the crystal, the free layer has moments, from a start with parallel spins, which alone was tried.", "The shortest contact between the crystal's layers is Y–Y, which may be partly a chemical bond, unlike those in the van der Waals crystals of our tests."]}, "run_times": {"this_property": ["r²SCAN+rVV10 single point, 11 runs (12 atoms): from 12 s (64 k-points, spin-polarised, cell with vacuum) to 44 s (704 k-points) on 16 vCPUs (AMD EPYC), summing to 4.5 min.", "r²SCAN+rVV10 single point (12 atoms, 64 k-points, cell with vacuum): 15 s on 4 vCPUs (AMD EPYC).", "r²SCAN+rVV10 relaxation in a fixed cell, 3 runs (12 atoms, 64 k-points, spin-polarised, cell with vacuum): from 21 s to 33 s (both of those: 4 steps) on 16 vCPUs (AMD EPYC), summing to 81 s.", "r²SCAN+rVV10 single point with band energies (12 atoms, 64 k-points, bands at 57 k-points, spin-polarised, cell with vacuum): 46 s on 16 vCPUs (AMD EPYC).", "Together these used 1.8 vCPU-hours."]}}